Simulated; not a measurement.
{"formula": "CeY2PuO8", "space_group": "Pmmm", "property": "magnetic ground state among collinear orders", "method": {"name": "r²SCAN+U (U = 1 eV on Ce and 1 eV on Pu)", "program": "dft", "known_error": "Our tests don't give its error for the magnetic order of a compound of Np or Pu, and it can choose the wrong order, or give one to a crystal that really has none."}, "notes": ["The moments are spins alone, and a site's is that within a sphere whose radius is about 0.4 of its atom's shortest bond.", "A label such as O2 counts that element's sites, in the structure's order.", "The values with spin–orbit coupling rest on a further run, with no atom moved and the spins started along c. All the others leave it out. A small change in an actinide's spin doesn't show that the coupling matters little.", "The moments on plutonium are the spins alone, without the orbital moment, which opposes the spin and is usually as large or larger. The real moments on plutonium, and their order, may be quite different, or they may vanish.", "In our tests on UO₂, CeO₂ and CeF₃, the gap in r²SCAN+U was about 1 to 3 eV too narrow (against the measured gaps in Chen and Kaltsoyannis, J. Phys. Chem. C 126, 11426, 2022; Lukens et al., Chemical Science, 2023; and Itoh et al., Journal of Luminescence, 2009)."], "caution": "Some of these results are doubtful; see the notes after them.", "values": {"magnetic_order": "antiferromagnetic", "kind_of_order_is_decided_in_this_method": false, "net_moment_μB_per_formula_unit": 0.0, "site_moments_μB": {"Pu": [2.36, -2.36], "O2": [0.08, -0.08], "O3": [0.12, -0.12]}, "with_spin_orbit": {"sizes_of_spin_moments_μB": {"Pu": 2.15}}, "without_it_on_the_same_k_points": {"sizes_of_spin_moments_μB": {"Pu": 2.36}}, "list_of_orders": [{"order": "the ground state's order (spins opposed in none of the Pu–Pu pairs at 3.81 Å, all at 5.35 Å and none at 7.48 Å)", "energy_meV_per_magnetic_atom": -0.9}, {"order": "parallel spins", "energy_meV_per_magnetic_atom": 0}, {"order": "spins opposed in none of the Pu–Pu pairs at 3.81 Å, all at 5.35 Å and all at 7.48 Å", "energy_meV_per_magnetic_atom": 0.0}, {"order": "spins opposed in none of the Pu–Pu pairs at 3.81 Å, none at 5.35 Å and all at 7.48 Å", "energy_meV_per_magnetic_atom": 1.0}, {"order": "spins opposed in all of the Pu–Pu pairs at 3.81 Å, all at 5.35 Å and none at 7.48 Å", "energy_meV_per_magnetic_atom": 23}]}, "structure": {"cell": {"a": 3.809, "b": 5.351, "c": 7.484}, "sites": [["Ce", "1a", 0, 0, 0], ["Y", "2t", 0.5, 0.5, 0.2529], ["Pu", "1c", 0, 0, 0.5], ["O", "2o", 0.5, 0.2487, 0], ["O", "2p", 0.5, 0.231, 0.5], ["O", "4u", 0, 0.2404, 0.2696]], "relaxed_in": "r²SCAN+U (U = 1 eV on Ce and 1 eV on Pu)", "starting_structure": "a calculated one from the Alexandria database"}, "ground_state": {"method": "r²SCAN+U", "program": "dft", "energy_above_hull_meV_per_atom": 65}, "notes_on_the_results": {"notes": ["By their coarse meshes of k-points, the list's energies can be several meV off.", "The magnetic order is undecided, since the lowest states are too close to rank with confidence. One of them has a net moment of 2.0 μB per formula unit, and the values are for another. Spins are parallel out to 3.81 Å, and opposed in all of the Pu–Pu pairs at 5.35 Å and in all at 6.57 Å. The spins form alternating (010) layers, 5.4 Å apart.", "This is the lowest state found from ten collinear starts. The list's distances and energies, per Pu, are from rougher runs with fewer k-points, on the structure relaxed from parallel spins. With the full k-points, and relaxed only where that promised a gain, this state lies 0.9 meV per Pu below parallel spins. Relaxing this order promised next to no gain, so its structure is the one to which the parallel start relaxed. The gap depends on the order: in r²SCAN+U and on the same k-points, another state, with a net moment of 2.0 μB per formula unit, has a gap that is 0.19 eV narrower. The list leaves out further states, from +13.3 up.", "The electrons with a U may settle in several states, and this is the lowest that a search found in this cell."]}}